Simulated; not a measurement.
{"property": "capture of carriers at a defect's level", "host": "wurtzite AlN", "formula": "AlN", "space_group": "P6_3mc", "defect": "Zr on a site of Al next to an interstitial N", "symbol": "Zr_Al–N_i", "level": "(+1/0)", "series": ["Capture at the levels of Zr_Al–N_i in wurtzite AlN", "Capture at the (+1/0) level of Zr_Al in wurtzite AlN, alone and with a neighbouring defect", "Capture at the (+1/0) level of N_i in wurtzite AlN, alone and with a neighbouring defect"], "method": "Every value is calculated by DFT, and not measured, in our plane-wave PAW DFT code. Each is under its method's name: the screened hybrid HSE06; DD-r²SCAN, which is r²SCAN with a share of 1/ε∞ = 0.236 of unscreened exact exchange; the middle-range hybrid HISS; or plain r²SCAN, whose gap is too narrow. The cell has 160 sites, on r²SCAN's lattice, with one mean-value k-point and smooth cutoffs centred on 480 eV (HSE06 and HISS) and 510 eV (DD-r²SCAN and r²SCAN). Each charge's start came from a search of many sites, shapes and spins in r²SCAN and HSE06, on an earlier build. HSE06 relaxed those starts. To find two states that a downhill path joins, one charge's structure is then given the other charge and relaxed. Each method relaxed both states at those spins, and followed each along the line through the minima, with closed shells kept unpolarised. Lower electronic states were searched for at both minima's structures, and not at the other points. The points take a looser SCF tolerance than the default, which moved a test's energy by under 0.2 meV. Where the carrier leaves its orbital on the defect, the difference of the two curves is extended as a straight line. Levels have Kumagai and Oba's correction (Phys. Rev. B 89, 195205), and count from that method's own band edges. The ions beyond the cell are added, as a second vibration that a point charge displaces, to the relaxation energies, Huang–Rhys factors, light, barriers and cross-sections. Cross-sections follow Alkauskas, Yan and Van de Walle (Phys. Rev. B 90, 075202), on each method's anharmonic curves. All take HSE06's electron–phonon coupling with the bands within 26 meV of the edge, uncorrected for the cell's charge, and a point charge's Sommerfeld factor at HSE06's harmonic mean mass. That analysis is by our own code. There is no spin–orbit coupling, dispersion term, vibrational entropy or narrowing of the gap by vibrations.", "lab_check": {"result": "This kind missed most of the marks that were set before it was compared with measurements. Only its levels passed. The figures are HSE06's, mostly for Si, Ge and GaN, and no gate oxide or silicon nitride was checked.", "levels": "Passed in HSE06 and DD-r²SCAN, and missed in the other two. 55 of 57 were found, and missed by 0.13 eV on average (10% of the gap), and by up to 0.67. DD-r²SCAN's missed by 0.13, HISS's by 0.18 and r²SCAN's by 0.28. Differences within a host missed by 0.14 eV, which is 90% of their mean size, though those over 0.2 eV had the right sign in 93% of pairs. The only three in oxides (Ga₂O₃ and ZnO) were all about 0.4 eV too shallow (34 to 71% of their depth). HSE06's gaps of GaN and AlN are 8% too narrow, and the other hybrids' 5 to 16% too wide. Oxides' gaps may be further off.", "relaxation_energies": "Missed. 20 were too large by 0.17 eV on average (53% of the measured mean), as an offset and not a factor, and the other hybrids' were larger still. In GaN about 0.07 eV of that comes from how the measured ones are defined. Changes within a host were good to 28%, and those over 0.1 eV had the right sign in 96% of pairs. Ten phonon energies were 37% too low, largely as they leave out the ions beyond the cell.", "light": "Missed. All 16 energies were too low, by 0.45 eV on average (17%; DD-r²SCAN's missed by 12% and HISS's by 11%) and by up to 1.3 in ZnO, though changes over 0.2 eV within a host all had the right sign. Ten widths in GaN were within 11% on average, but their order was unreliable.", "cross_sections": "Missed badly. 30 of 44 got a value. The 16 that release under three times their relaxation energy were off by a median factor of 10, and by up to 10⁵. The other 14 were off by a median factor of about 6,000, and by up to 10¹⁰ or more, nearly all too low, as were all 7 at attractive centres.", "barriers": "Missed. The cross-sections' own had a value for only 11, which missed by 0.02 eV on average, or as much as their size. Of the 16 classical barriers on the curves, 8 were under 0.1 eV, and the rest were 0.12 to 2.3 eV. So a high barrier or a small cross-section here doesn't show that the real capture is slow."}, "known_error": "A random sample, of 69 levels of 25 defects, was repeated in HSE06 in a cell about twice as large, at one k-point. In gaps over 2 eV the levels moved by 0.3% of the gap on average, the relaxation energies by 1.5% of their mean and the barriers by 5% of theirs. In narrower gaps those were 1.3%, 7% and 27%, the last mostly in a few cases. Cross-sections typically moved under twofold, but at worst by over 10⁵ (in Ge). By the later, fuller set of those repeats, about one in nine distances between the minima, and one in seven Huang–Rhys factors, moved by 10% or more. Searching 26 crossings in all coordinates changed their barriers by about 20% of their mean, and lowered 5 by over 0.1 eV. In a small cell, VASP's HSE06 repeated 172 sums of the two relaxation energies to 0.3% of their mean in the wider gaps, and to 0.5% in the narrower. In one more it ended in another electronic state, and was 55% higher. A barrier that rests on an extended curve is rough. Searching 61 defects again, with three times the random moves, found a lower state at 7 of their 183 stable charges (4%).", "definitions": "Q is the mass-weighted distance along the straight line from the higher charge's minimum (x = 0) to the lower's (x = 1). A charge's relaxation energy is its energy at the other's structure above its own minimum. Its phonon energy is from the cell's curvature along Q about that minimum, and its Huang–Rhys factor counts the phonons in its relaxation. A barrier on the curves is the least classical energy at which the two states meet, with the carrier at its band's edge. Tunnelling or a crossing off the line can make a real activation energy far lower, and a repulsive centre's field adds to it. Marcus's is (released − λ)²/4λ, for the mean relaxation energy λ, where the two are within twofold. A capture is inverted if it releases more than the final charge's relaxation energy. Light's energies are vertical ones, between the level and that band's edge. They're given where they lie in the gap and both charges keep the carrier on the defect, and don't show that it glows. A width is at half height, for a Gaussian. It takes one vibration along the line for all those in the cell, and so is narrower than they would give wherever soft and stiff ones both take part. A cross-section is for direct capture by many phonons alone, into one final structure, and is the coefficient over √(3kT/m), with the density-of-states mass. It leaves out capture through excited or hydrogen-like states, other vibrations, Auger capture and light, so a real one can be far larger. The carrier is taken to be in its band, though many oxides trap holes by themselves. A host's atom between the sites, with an empty site beside it, has sometimes just swung aside by about 1 Å, with its bonds whole. A small v is a vacancy.", "band_gap_eV": {"HSE06": 5.59, "DD-r²SCAN": 6.65, "HISS": 6.62, "r²SCAN": 4.91}, "level_above_valence_band_eV": {"HSE06": 1.88, "DD-r²SCAN": 2.4, "HISS": 2.34, "r²SCAN": 1.34}, "distance_between_the_minima_u½Å": {"HSE06": 2.63, "DD-r²SCAN": 3.09, "HISS": 3.05, "r²SCAN": 2.78}, "longest_move_of_an_atom_Å": {"HSE06": 0.42, "DD-r²SCAN": 0.56, "HISS": 0.55, "r²SCAN": 0.47}, "part_of_each_relaxation_energy_from_ions_beyond_the_cell_eV": 0.2, "states": [{"charge": 1, "net_spin_μB": 1, "structure_in_HSE06": "One Zr lies on a 4-fold site of Al, with 6 N at 2.03 to 2.66 Å. One N lies 0.70 Å from a 4-fold site of N, with 1 N at 1.33 Å, 1 Al at 1.79 Å and 1 Zr at 2.06 Å. Those two atoms are 2.06 Å apart. Of the host's other atoms, these have drawn apart: Al–N from 1.89 to 2.94 Å.", "relaxation_energy_eV": {"HSE06": 1.06, "DD-r²SCAN": 1.15, "HISS": 1.21, "r²SCAN": 0.95}, "phonon_energy_meV": {"HSE06": 29, "DD-r²SCAN": 30, "HISS": 31, "r²SCAN": 28}, "Huang_Rhys_factor": {"HSE06": 31.0, "DD-r²SCAN": 33.0, "HISS": 35.0, "r²SCAN": 29.0}}, {"charge": 0, "net_spin_μB": 0, "structure_in_HSE06": "One Zr lies on a 4-fold site of Al, with 6 N at 2.04 to 2.83 Å. One N lies 0.78 Å from a 4-fold site of N, with 1 N at 1.46 Å, 2 Al at 1.78 to 1.91 Å and 1 Zr at 2.07 Å. Those two atoms are 2.07 Å apart. Of the host's other atoms, these have drawn apart: Al–N from 1.89 to 2.91 Å.", "relaxation_energy_eV": {"HSE06": 1.28, "DD-r²SCAN": 1.37, "HISS": 1.38, "r²SCAN": 1.27}, "phonon_energy_meV": {"HSE06": 54, "DD-r²SCAN": 57, "HISS": 58, "r²SCAN": 54}, "Huang_Rhys_factor": {"HSE06": 22.0, "DD-r²SCAN": 22.0, "HISS": 22.0, "r²SCAN": 22.0}}], "electron_capture": {"reaction": "Zr_Al–N_i(+1) + e⁻ → Zr_Al–N_i(0)", "centre": "attractive", "energy_released_eV": {"HSE06": 3.71, "DD-r²SCAN": 4.25, "HISS": 4.28, "r²SCAN": 3.56}, "barrier_on_the_curves_eV": {"HSE06": "not found, as the level stops moving", "DD-r²SCAN": "not found, as the level stops moving", "HISS": "not found, as the level stops moving", "r²SCAN": "not found, as the level stops moving"}, "Marcus's_barrier_eV": {"HSE06": 1.38, "DD-r²SCAN": 1.77, "HISS": 1.72, "r²SCAN": 1.35}, "emitted_light_eV": {"HSE06": 2.43, "DD-r²SCAN": 2.87, "HISS": 2.89, "r²SCAN": 2.29}, "its_width_at_0_K_eV": {"HSE06": 0.47, "DD-r²SCAN": 0.4, "HISS": 0.4, "r²SCAN": 0.43}, "absorbed_light_that_frees_the_carrier_eV": {"HSE06": 4.77, "DD-r²SCAN": 5.39, "HISS": 5.49, "r²SCAN": 4.52}, "no_cross_section": "The curves give none."}, "hole_capture": {"reaction": "Zr_Al–N_i(0) + h⁺ → Zr_Al–N_i(+1)", "centre": "neutral", "energy_released_eV": {"HSE06": 1.88, "DD-r²SCAN": 2.4, "HISS": 2.34, "r²SCAN": 1.34}, "barrier_on_the_curves_eV": {"r²SCAN": 0.08}, "Marcus's_barrier_eV": {"HSE06": 0.11, "DD-r²SCAN": 0.26, "HISS": 0.21, "r²SCAN": 0.01}, "emitted_light_eV": {"HSE06": 0.82, "DD-r²SCAN": 1.25, "HISS": 1.13, "r²SCAN": 0.39}, "its_width_at_0_K_eV": {"HSE06": 0.51, "DD-r²SCAN": 0.51, "HISS": 0.54}, "absorbed_light_that_frees_the_carrier_eV": {"HSE06": 3.16, "DD-r²SCAN": 3.77, "HISS": 3.72, "r²SCAN": 2.62}, "direct_multiphonon_cross_section_at_300_K_cm²": {"HSE06": 3.2e-18, "DD-r²SCAN": 1.9e-20, "HISS": 1.5e-19, "r²SCAN": 1.2e-16}, "its_range_among_the_hybrids_in_decades": 2.2, "in_HSE06": {"coupling_eV_per_u½Å": 0.0048, "coupling_taken_at": "Zr_Al–N_i(+1)", "Sommerfeld_factor_at_300_K": 1.0, "coefficient_at_300_K_cm³_per_s": 3e-11, "cross_section_cm²": {"150 K": 3.4e-18, "450 K": 4.1e-18}, "its_activation_energy_near_300_K_eV": 0.01}}, "agreement_between_methods": {"the_level_lies": {"in the gap's lower half": "HSE06, DD-r²SCAN, HISS and r²SCAN"}, "the_electron's_capture_is": {"inverted": "HSE06, DD-r²SCAN, HISS and r²SCAN"}, "the_hole's_capture_is": {"inverted": "HSE06, DD-r²SCAN, HISS and r²SCAN"}, "range_of_λ_among_the_hybrids_as_percent_of_its_mean": 10}, "atoms_in_HSE06": {"orbital_that_takes_the_carrier": "By Löwdin's projections at x = 0.5 and one k-point, which can make like atoms differ, it has 45% on N1 (mostly p) and 28% on N2 (mostly p), and 1% on the half of the atoms that is furthest from the defect.", "bonds_and_near_distances_that_change_most_Å_from_+1_to_0": ["Al2–N1 2.430 → 1.913", "N6–Zr1 2.664 → 2.832", "N1–N2 1.331 → 1.463", "Al3–N2 1.872 → 1.780", "Zr1–N2 2.160 → 2.069", "N8–Al2 1.855 → 1.925"], "columns": "atom | place at x = 0, in Å from the defect's middle | move to x = 1, in Å | moments at x = 0 and 1, in μB | Bader charges likewise", "nearest_atoms": ["N1 | 0.08 0.33 0.97 | 0.38 -0.12 0.12 | 0.49 0.00 | -1.00 -1.48", "Zr1 | -0.08 -0.33 -0.97 | 0.01 0.02 0.14 | 0.01 0.00 | 2.31 2.33", "N2 | -0.14 -0.97 1.09 | -0.13 -0.08 0.00 | 0.25 0.00 | -1.27 -1.48", "Al1 | -0.07 1.85 1.91 | 0.03 -0.10 -0.06 | 0.03 0.00 | 2.48 2.48", "N3 | 1.65 -1.32 -1.37 | -0.01 0.01 0.02 | 0.00 0.00 | -2.27 -2.28", "N4 | -1.84 -1.31 -1.37 | 0.00 0.01 0.00 | 0.01 0.00 | -2.28 -2.32", "N5 | -0.10 1.72 -1.40 | 0.00 -0.01 0.03 | 0.00 0.00 | -2.30 -2.32", "Al2 | 1.57 -1.38 1.84 | -0.06 0.14 -0.08 | 0.04 0.00 | 2.49 2.51", "N6 | -0.10 -0.30 -3.63 | 0.00 0.00 -0.03 | 0.00 0.00 | -2.46 -2.47", "Al3 | -1.79 -1.39 1.86 | -0.05 0.01 -0.01 | 0.03 0.00 | 2.48 2.48", "N7 | 2.99 -0.32 1.21 | 0.12 -0.01 0.00 | 0.01 0.00 | -2.47 -2.48", "N8 | 1.51 -3.12 1.20 | 0.03 0.04 0.01 | 0.02 0.00 | -2.47 -2.48"]}, "curves_in_HSE06": {"columns": "x | Q in u½Å | the cell's energy in eV above its own minimum, of Zr_Al–N_i(+1) | of Zr_Al–N_i(0). Brackets mark a point that the curve leaves out, as one charge's electrons are changing their state there or before it, and a dash one that wasn't obtained.", "points": ["-1.50 | -3.93 | 2.610 | –", "-1.17 | -3.07 | 1.436 | (3.261)", "-0.85 | -2.23 | 0.669 | 2.369", "-0.45 | -1.18 | 0.156 | 1.652", "0.00 | 0.00 | 0.000 | 1.083", "0.25 | 0.66 | 0.043 | 0.751", "0.50 | 1.31 | 0.181 | 0.410", "0.75 | 1.97 | 0.440 | 0.124", "1.00 | 2.63 | 0.862 | 0.000", "1.28 | 3.36 | 1.609 | 0.224", "1.44 | 3.79 | 2.267 | 0.635", "1.63 | 4.28 | (3.291) | 1.445", "1.80 | 4.73 | (4.649) | 2.652"]}, "host_crystal": {"primitive_cell_Å": ["3.1071 0.0000 0.0000", "-1.5536 2.6908 0.0000", "0.0000 0.0000 4.9789"], "supercell_matrix": [[-4, 0, 0], [1, -2, 2], [2, 5, 0]], "nearest_image_Å": 12.4, "means_over_directions_in_r²SCAN": {"optical_permittivity": 4.24, "static_permittivity": 8.23, "mean_longitudinal_optical_phonon_meV": 113}, "masses_of_one_band_and_valley_in_HSE06": {"electron": {"density_of_states": 0.3, "harmonic_mean": 0.3}, "hole": {"density_of_states": 1.6, "harmonic_mean": 0.64}}}, "notes_on_the_results": {"notes_with_values_in_HSE06_unless_they_name_another_method": ["In HSE06, DD-r²SCAN, HISS and r²SCAN the level stops moving along the line before it reaches the conduction band. An excited state, which an extended curve may follow, or other motions could still take it there, so this doesn't show that electrons are captured slowly."]}, "run_times": ["HSE06 relaxation and search for lower electronic states in our DFT code, 3 runs (161 atoms): 16 to 19 s each on one H100.", "HSE06 in our DFT code: both charges' relaxations, the points of both curves, and the searches for lower electronic states (161 atoms): 158 s on one H100.", "HSE06 relaxation of the perfect supercell, and band edges in the primitive cell, in our DFT code (160 atoms): 16 s on one H200.", "HSE06 electron–phonon couplings with the band edges in our DFT code (161 atoms): 83 s on one H100.", "DD-r²SCAN in our DFT code: both charges' relaxations, the points of both curves, and the searches for lower electronic states (161 atoms): 176 s on one H100.", "DD-r²SCAN relaxation of the perfect supercell, and band edges in the primitive cell, in our DFT code (160 atoms): 17 s on one H200.", "HISS in our DFT code: both charges' relaxations, the points of both curves, and the searches for lower electronic states (161 atoms): 171 s on one H100.", "HISS relaxation of the perfect supercell, and band edges in the primitive cell, in our DFT code (160 atoms): 34 s on one H200.", "r²SCAN in our DFT code: both charges' relaxations, the points of both curves, and the searches for lower electronic states (161 atoms): 447 s on 32 vCPUs (Intel Xeon 6975P-C).", "r²SCAN relaxation of the perfect supercell, and band edges in the primitive cell, in our DFT code (160 atoms): 12 s on one H200."]}